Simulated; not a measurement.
{"material": "GaN with Zn on 6.25% of the cation sites and Mo on 2.08% of the cation sites, stress-free", "wanted": "its permittivity, stiffness and piezoelectric constants", "series": ["GaN with 3n Zn on cation sites and n Mo on cation sites, in a cell of 48 formula units, stress-free: the number n changes"], "method": "Plane-wave PAW DFT in our DFT code, at 0 K, in a neutral periodic cell of 48 formula units, Ga44Zn3MoN48, with a smooth cutoff centred at 570 eV (510 in HSE06). Structures were searched with the learned potential PET-MAD, and relaxed on the forces of r²SCAN+rVV10. The cations are in one fixed quasi-random arrangement. The cell's a and c are relaxed, and it keeps its hexagonal shape. Values in r²SCAN, PBEsol, LDA and HSE06 are each relaxed again in that functional, on its own lattice. Gaps are between the last filled and the first empty level on four k-points that include Γ, after a search for lower electronic states. Optical permittivities and Born charges are by perturbation theory, on k-points that our DFT code refines. The ions' harmonic response, the stiffness and the Berry phases are by finite differences on a shifted 2×2×2 k-mesh, and in HSE06 on those four points.", "definitions": "Permittivities are relative and at fixed strain, stiffnesses are at fixed field, and piezoelectric constants are the proper ones. All are those of one domain, with no part from moving walls, hopping defects or a change of phase. Axis 3 is c, from a cation to the anion that it bonds along c, and the tensors are averaged about it. d33f = e33/C33 and e31f = e31 − e33·C13/C33 are a clamped film's, kt² = e33²/(e33² + ε₀·ε33·C33), and the sound speed is the longitudinal one at open circuit. The effective polar frequency is that at which one vibration with all the Born charges' strength would give the ions' part of the permittivity. The shifts are means along axis 3, for a field or a strain along it, and linearity is tested only there. Coordinations are Hoppe's effective ones.", "known_errors": ["Mean errors of r²SCAN+rVV10 against measurements at room temperature, with marks that were set beforehand: undoped wurtzites' stiffness, 5% on 15 values (mark 10%); undoped wurtzites' piezoelectric constants, 17% on 6 values (mark 20%); undoped wurtzites' static permittivity, 8% on 5 values (mark 15%); d33 in wurtzite alloys other than AlScN, 57% on 4 values (mark 30%), which misses; their gain in d33, 37% on 6 changes with doping (mark 50%); wurtzites' optical permittivity, 12% on 11 values (mark 10%) and 37% on 5 changes with doping (mark 50%), which misses.", "For GaN alone, the sizes were off by these amounts: static permittivity +0 to +1% (2 values); stiffness −2 to +5% (5 values); optical permittivity +1% (1 value).", "Most alloys' measured values are films' or resonators', and laboratories differ by up to about half, so that error may not all be the method's. Strained films, GaN's piezoelectric constants and hosts other than AlN, GaN and ZnO weren't checked against measurements.", "Against denser k-meshes, in three alloys, the semilocal permittivities, stiffnesses and e33 moved by 0.2% at most, and the shears' e by under 2%.", "In 8 polar cells VASP, along our DFT code's patterns of shifts, differed on average by 12.6% in the ions' part of ε33, 1.2% in e33 and 0.3% in C33.", "In 12 nitride alloys, the standard deviation between two or three quasi-random arrangements was 0 to 8% in e33, 1 to 12% in d33f and 0 to 5% in ε33."], "phases": {"wurtzite": {"static_permittivity_33": {"r²SCAN+rVV10": 11.82, "r²SCAN": 11.96, "PBEsol": 12.67, "LDA": 12.14, "HSE06": 11.61}, "static_permittivity_11": {"r²SCAN+rVV10": 10.28, "r²SCAN": 10.36, "PBEsol": 10.95, "LDA": 10.53, "HSE06": 9.96}, "optical_permittivity_33": {"r²SCAN+rVV10": 5.95, "r²SCAN": 5.92, "PBEsol": 6.54, "LDA": 6.36, "HSE06": 5.46}, "optical_permittivity_11": {"r²SCAN+rVV10": 5.7, "r²SCAN": 5.68, "PBEsol": 6.23, "LDA": 6.05, "HSE06": 5.28}, "e33_C_per_m2": {"r²SCAN+rVV10": 0.78, "r²SCAN": 0.7, "PBEsol": 0.74, "LDA": 0.83, "HSE06": 0.69}, "e31_C_per_m2": {"r²SCAN+rVV10": -0.45, "r²SCAN": -0.42, "PBEsol": -0.45, "LDA": -0.48, "HSE06": -0.43}, "e15_C_per_m2": {"r²SCAN+rVV10": -0.29, "r²SCAN": -0.26, "PBEsol": -0.27, "LDA": -0.3, "HSE06": -0.27}, "d33_pm_per_V": {"r²SCAN+rVV10": 2.9, "r²SCAN": 2.6, "PBEsol": 2.9, "LDA": 3.1, "HSE06": 2.6}, "d31_pm_per_V": {"r²SCAN+rVV10": -1.5, "r²SCAN": -1.4, "PBEsol": -1.6, "LDA": -1.6, "HSE06": -1.4}, "d15_pm_per_V": {"r²SCAN+rVV10": -3.2, "r²SCAN": -2.8, "PBEsol": -3.2, "LDA": -3.3, "HSE06": -2.8}, "d33f_pm_per_V": {"r²SCAN+rVV10": 2.09, "r²SCAN": 1.89, "PBEsol": 2.1, "LDA": 2.2, "HSE06": 1.86}, "e31f_C_per_m2": {"r²SCAN+rVV10": -0.66, "r²SCAN": -0.6, "PBEsol": -0.64, "LDA": -0.7, "HSE06": -0.61}, "thickness_coupling_kt2_percent": {"r²SCAN+rVV10": 1.5, "r²SCAN": 1.2, "PBEsol": 1.4, "LDA": 1.7, "HSE06": 1.2}, "C33_GPa": {"r²SCAN+rVV10": 374, "r²SCAN": 369, "PBEsol": 353, "LDA": 379, "HSE06": 369}, "C11_GPa": {"r²SCAN+rVV10": 348, "r²SCAN": 345, "PBEsol": 329, "LDA": 350, "HSE06": 350}, "C12_GPa": {"r²SCAN+rVV10": 135, "r²SCAN": 131, "PBEsol": 127, "LDA": 137, "HSE06": 131}, "C13_GPa": {"r²SCAN+rVV10": 98, "r²SCAN": 94, "PBEsol": 93, "LDA": 101, "HSE06": 95}, "C44_GPa": {"r²SCAN+rVV10": 90, "r²SCAN": 91, "PBEsol": 85, "LDA": 90, "HSE06": 94}, "sound_speed_along_c_km_per_s": {"r²SCAN+rVV10": 7.88, "r²SCAN": 7.84, "PBEsol": 7.67, "LDA": 7.85, "HSE06": 7.85}, "gap_eV": {"r²SCAN+rVV10": 1.08, "r²SCAN": 1.1, "PBEsol": 0.88, "LDA": 0.82, "HSE06": 2.05}, "lattice_constants_A": {"r²SCAN+rVV10": [3.188, 5.183], "r²SCAN": [3.195, 5.195], "PBEsol": [3.193, 5.193], "LDA": [3.163, 5.147], "HSE06": [3.197, 5.189]}, "what_explains_them_in_r²SCAN+rVV10": {"c_over_a": 1.626, "mean_u": 0.3776, "least_and_most_buckling_of_a_column_A": [0.53, 0.67], "volume_per_cation_site_A3": 22.82, "density_g_per_cm3": 6.114, "by_element": {"Ga": {"coordination": 4.0, "bond_A": 1.943, "bader_charge_e": 1.67, "born_charge_11_33_e": [2.67, 2.8], "shift_against_N_pm_per_MV_per_cm": 0.26, "shift_against_N_pm_per_percent_of_strain": 0.84}, "Zn": {"coordination": 3.9, "bond_A": 2.013, "bader_charge_e": 1.12, "born_charge_11_33_e": [1.91, 2.03], "shift_against_N_pm_per_MV_per_cm": 0.36, "shift_against_N_pm_per_percent_of_strain": 0.54}, "Mo": {"coordination": 4.0, "bond_A": 1.872, "bader_charge_e": 2.26, "born_charge_11_33_e": [3.43, 4.59], "shift_against_N_pm_per_MV_per_cm": 0.15, "shift_against_N_pm_per_percent_of_strain": 1.78}, "N": {"coordination": 3.9, "bond_A": 1.946, "bader_charge_e": -1.64, "born_charge_11_33_e": [-2.64, -2.79]}}, "effective_polar_frequency_11_33_per_cm": [535, 499], "ions'_part_of_the_permittivity_33": {"linear": 5.88, "between fields of ±1 MV/cm": 5.88}, "with_the_ions_clamped": {"e33_C_per_m2": -0.88, "C33_GPa": 453}, "ions'_part_of_e33_C_per_m2": {"linear": 1.66, "between strains of ±0.5%": 1.66}}}}, "changes": {"from": "GaN, stress-free", "the wurtzite phase's static permittivity along c": {"r²SCAN+rVV10": 1.28, "r²SCAN": 1.33, "PBEsol": 1.48, "LDA": 1.44, "HSE06": 1.33, "methods_agree_on_the_sign": "yes"}, "the wurtzite phase's e33, in C/m²": {"r²SCAN+rVV10": -0.01, "r²SCAN": -0.03, "PBEsol": -0.01, "LDA": 0.02, "HSE06": -0.08, "methods_agree_on_the_sign": "no"}, "the wurtzite phase's d33 with its plane clamped, in pm/V": {"r²SCAN+rVV10": 0.13, "r²SCAN": 0.07, "PBEsol": 0.14, "LDA": 0.22, "HSE06": -0.06, "methods_agree_on_the_sign": "no"}, "the wurtzite phase's thickness coupling kt², in %": {"r²SCAN+rVV10": -0.1, "r²SCAN": -0.2, "PBEsol": -0.1, "LDA": 0.0, "HSE06": -0.4, "methods_agree_on_the_sign": "too close to tell"}, "the wurtzite phase's C33, in GPa": {"r²SCAN+rVV10": -30, "r²SCAN": -30, "PBEsol": -29, "LDA": -30, "HSE06": -32, "methods_agree_on_the_sign": "yes"}}, "r²SCAN+rVV10_structure_of_the_wurtzite_phase": {"cell_A": [[9.565, 0.0, 0.0], [0.0, 11.045, 0.0], [0.0, 0.0, 10.367]], "fractional_positions": {"Ga": "0.9999 0.9996 0.0014; 0.1656 0.2494 0.0025; 0.0007 0.1655 0.2511; 0.1654 0.4162 0.2523; 0.0009 0.9984 0.4983; 0.1668 0.2503 0.4976; 0.0002 0.1647 0.7497; 0.1602 0.4135 0.7521; 0.0000 0.5016 0.0022; 0.1653 0.7508 0.0023; 0.9989 0.6680 0.2505; 0.1662 0.9158 0.2516; 0.0006 0.5006 0.4975; 0.1671 0.7514 0.4969; 0.0005 0.6679 0.7507; 0.1670 0.9170 0.7498; 0.3329 0.9980 0.0016; 0.4999 0.2423 0.0038; 0.3314 0.1654 0.2516; 0.5011 0.4165 0.2499; 0.4991 0.2487 0.4886; 0.3255 0.1613 0.7522; 0.3267 0.5040 0.0039; 0.5000 0.7511 0.0035; 0.3348 0.6694 0.2517; 0.4997 0.9154 0.2516; 0.5001 0.7515 0.4974; 0.3330 0.6752 0.7519; 0.4986 0.9188 0.7506; 0.6672 0.9979 0.0018; 0.8344 0.2493 0.0024; 0.6677 0.1652 0.2500; 0.8330 0.4162 0.2497; 0.6659 0.9976 0.4978; 0.8340 0.2493 0.4980; 0.6731 0.1622 0.7518; 0.8398 0.4137 0.7520; 0.6743 0.5043 0.0045; 0.8348 0.7514 0.0029; 0.8340 0.9157 0.2505; 0.6676 0.5016 0.4886; 0.8333 0.7501 0.4982; 0.6669 0.6753 0.7513; 0.8344 0.9170 0.7499", "Zn": "0.3331 0.9983 0.4987; 0.3321 0.5013 0.4878; 0.6663 0.6685 0.2516", "Mo": "0.4997 0.4162 0.7476", "N": "0.0003 0.0010 0.1880; 0.1659 0.2504 0.1885; 0.9994 0.1658 0.4393; 0.1603 0.4144 0.4383; 0.0000 0.9998 0.6883; 0.1661 0.2504 0.6885; 0.9999 0.1669 0.9378; 0.1662 0.4165 0.9388; 0.9995 0.4999 0.1886; 0.1664 0.7489 0.1882; 0.9994 0.6659 0.4391; 0.1602 0.9145 0.4363; 0.9999 0.5007 0.6881; 0.1663 0.7494 0.6878; 0.0001 0.6663 0.9379; 0.1658 0.9163 0.9388; 0.3325 0.0006 0.1885; 0.4996 0.2489 0.1881; 0.3325 0.1721 0.4373; 0.5062 0.4142 0.4381; 0.3331 0.9999 0.6947; 0.4992 0.2538 0.6919; 0.3327 0.1673 0.9393; 0.4997 0.4159 0.9296; 0.3335 0.4994 0.1888; 0.4948 0.7527 0.1862; 0.3335 0.6724 0.4382; 0.5060 0.9148 0.4366; 0.3395 0.4970 0.7007; 0.4996 0.7513 0.6893; 0.3330 0.6668 0.9381; 0.5008 0.9170 0.9388; 0.6672 0.0002 0.1883; 0.8343 0.2489 0.1893; 0.6676 0.1656 0.4394; 0.8337 0.4159 0.4395; 0.6666 0.0002 0.6881; 0.8332 0.2502 0.6881; 0.6671 0.1668 0.9382; 0.8341 0.4162 0.9379; 0.6665 0.4936 0.1860; 0.8388 0.7529 0.1868; 0.6674 0.6664 0.4478; 0.8335 0.9167 0.4390; 0.6622 0.4978 0.6937; 0.8345 0.7502 0.6890; 0.6669 0.6669 0.9378; 0.8334 0.9172 0.9374"}}, "run_times": ["one phase's search with PET-MAD, and its r²SCAN+rVV10 relaxations in our DFT code, 2 runs (96 atoms): 148 to 229 s each on 8 vCPUs (AMD EPYC, AMD EPYC 9755).", "r²SCAN+rVV10 relaxations and responses to fields and strains, for 1 phase, in our DFT code (96 atoms): 2,568 s on 16 vCPUs (AMD EPYC).", "the phases relaxed again in r²SCAN, in our DFT code, with steps from PET-MAD (96 atoms): 66 s on 8 vCPUs (AMD EPYC).", "r²SCAN relaxations and responses to fields and strains, for 1 phase, in our DFT code (96 atoms): 1,853 s on 16 vCPUs (Intel Xeon).", "the phases relaxed again in PBEsol, in our DFT code, with steps from PET-MAD (96 atoms): 32 s on 8 vCPUs (Intel Xeon).", "PBEsol relaxations and responses to fields and strains, for 1 phase, in our DFT code (96 atoms): 1,968 s on 16 vCPUs (AMD EPYC 9R45).", "the phases relaxed again in LDA, in our DFT code, with steps from PET-MAD (96 atoms): 43 s on 8 vCPUs (AMD EPYC).", "LDA relaxations and responses to fields and strains, for 1 phase, in our DFT code (96 atoms): 3,483 s on 16 vCPUs (AMD EPYC 9755).", "HSE06 relaxations and responses to fields and strains, for 1 phase, in our DFT code (96 atoms): 10,046 s on 16 vCPUs (Intel Xeon)."]}